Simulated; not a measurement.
{"formula": "NpBr4F", "space_group": "I4/m", "property": "electric field gradients and quadrupole couplings", "method": {"name": "r²SCAN+rVV10", "program": "dft", "known_error": "In our tests on 74 crystals, none a known magnet or with a U, 83 quadrupole couplings lay typically 10% from the measured ones, but small ones can be far off, and in four salts with nearly degenerate d orbitals Fe's Mössbauer splittings were mostly 1.6 to 3 times too large."}, "notes": ["The gradients are for atoms at rest. Vzz is the tensor's principal value of largest size. A coupling is the size of eQVzz/h, for the isotope's tabulated quadrupole moment Q (Stone, IAEA, INDC(NDS)-0833, 2021).", "Spin–orbit coupling is left out, which can move the gradients at and beside Np. In our tests it moved some heavy elements' by next to nothing, and Bi's in Bi₂Se₃ by over half.", "The gradients are those of the magnetic state, whose order, uneven filling of the orbitals or slight distortion can give a site a gradient or an asymmetry that the structure's symmetry forbids. Where it makes a site's atoms differ, the largest is given. An NQR line leaves out the hyperfine field of that order, which would split it.", "The remaining notes are on the crystal's structure and ground state.", "A partly filled 5f shell has several states in r²SCAN, and a calculation can end in one that is up to 0.1 eV per atom above the lowest, with another gap and another ranking of the magnetic orders.", "The ground state's moments on neptunium are the spins alone, without the orbital moments that spin–orbit coupling brings. The real moments on neptunium, and their order, may be quite different, or they may vanish.", "r²SCAN puts the filled 5f levels of neptunium too high and the empty ones too low, so the real gap may be much wider than r²SCAN's, as it was by 1.5 to 2 eV in our tests of three dioxides.", "r²SCAN+rVV10 can choose the wrong magnetic order, or give one to a crystal that really has none."], "caution": "Some of these results are doubtful; see the notes after them.", "structure": {"cell": {"a": 9.21, "c": 4.462}, "sites": [["Np", "2a", 0, 0, 0], ["Br", "8h", 0.0749, 0.2755, 0], ["F", "2b", 0, 0, 0.5]], "relaxed_in": "r²SCAN+rVV10", "starting_structure": "a calculated one from the Alexandria database"}, "values": {"sites": {"Np": {"Vzz_1e21_V_per_m2": null}, "Br": {"Vzz_1e21_V_per_m2": 14.5, "asymmetry": 0.22, "Vzz_axis": "at right angles to c (towards a neighbouring Np)", "isotope": "79Br", "quadrupole_coupling_size_MHz": 108, "highest_NQR_line_MHz": 54.5}, "F": {"Vzz_1e21_V_per_m2": 6.17, "asymmetry": 0.0}}}, "ground_state": {"method": "r²SCAN+rVV10", "program": "dft", "energy_above_hull_meV_per_atom": 63, "magnetic_order": "ferromagnetic", "kind_of_order_is_decided_in_this_method": false}, "notes_on_the_results": {"notes": ["In 10²¹ V/m², Vzz comes out as +13.8 (asymmetry 0.91) at Np. That isn't given as a value, since the f shell may be partly filled, and this calculation can't be relied on for which of its orbitals are filled.", "By Löwdin's projections, Br's p orbital along the axis of Vzz holds 1.60 electrons, and the two across it 1.77 each on average. These counts move charge from anions to cations, so they compare only between sites with like neighbours, and to about 0.03 electron. In our tests an imbalance of under 0.2 electron followed the gradient poorly.", "Where the asymmetry is near 1, Vzz's sign and axis say little.", "The remaining notes are on the crystal's structure and ground state.", "The magnetic order is undecided, since an order that lay near or below parallel spins in rougher runs has no final run on this structure.", "A distortion to a lower symmetry shifts atoms by up to 0.02 Å, which is averaged out in the structure that is given."]}, "run_times": {"this_property": ["r²SCAN+rVV10 single point with electric field gradients (12 atoms, 112 k-points, spin-polarised): 2.3 min on 16 vCPUs (Intel Xeon).", "r²SCAN+rVV10 single point (12 atoms, 112 k-points, spin-polarised): 2.3 min on 16 vCPUs (Intel Xeon).", "Together these used 74 vCPU-minutes."]}}